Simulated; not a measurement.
{"series": "Ions by the loss of C2H4 from MCl(C2H4), in the gas", "what_changes": "the central atom, M", "about": "These values are gathered from the members' own records, and the series may have further members that aren't given here. A pair of members is compared in the methods that have both. The methods disagree on it if two put it in opposite orders, each by more than any stated margin, and it's otherwise too close to tell if one is within that margin. Signs are counted likewise. A percentage is null where the mean size is within the margin. Agreement between methods doesn't show that they're right.", "quantities": [{"quantity": "the threshold at 0 K of dissociative ionisation, in eV", "methods_and_checks": ["A threshold is the least energy that an electron has to bring for the parts at rest, with no barrier or resonance calculated, and a negative one means that the step gives out energy. Single points in PySCF, in a triple-zeta basis with diffuse functions (quadruple zeta for CCSD(T)), on ωB97X-D3(BJ) structures, with a shared spin–orbit shift and, unless the value is vertical, zero-point energy. A member may never have been made. Each ion has the lowest form that any start reached. Other isomers weren't searched for, and may lie lower. The check that follows covers only the members that are marked as within it. On 16 measured thresholds of dissociative ionisation (of halomethanes, three hydrides and three carbonyls), ωB97M-V is off by a mean of 0.25 eV (2.1%), which passes the limit of 3% that was set beforehand, as do its trends."], "members": [{"member": "e⁻ + CuCl(C2H4) → CuCl⁺ + C2H4 + 2 e⁻", "ωB97M-V": 11.61, "PBE0-D3(BJ)": 11.65, "r²SCAN-D4": 11.87, "B2GP-PLYP-D3(BJ)": 11.88, "CCSD(T)": 11.94}, {"member": "e⁻ + AgCl(C2H4) → AgCl⁺ + C2H4 + 2 e⁻", "ωB97M-V": 10.91, "PBE0-D3(BJ)": 11.06, "r²SCAN-D4": 11.3, "B2GP-PLYP-D3(BJ)": 11.06, "CCSD(T)": 11.09}, {"member": "e⁻ + AuCl(C2H4) → AuCl⁺ + C2H4 + 2 e⁻", "ωB97M-V": 12.28, "PBE0-D3(BJ)": 12.44, "r²SCAN-D4": 12.62, "B2GP-PLYP-D3(BJ)": 12.57, "CCSD(T)": 12.46}], "agreement": {"margin": 0.05, "all methods": {"on_each_member's_sign": {"agree": 3, "disagree": 0}, "on_each_pair's_order": {"agree": 3, "disagree": 0}}, "PBE0-D3(BJ) against ωB97M-V": {"on_each_member's_sign": {"agree": 3, "disagree": 0}, "on_each_pair's_order": {"agree": 3, "disagree": 0}, "mean_difference": 0.117, "mean_absolute_difference_as_percent_of_the_mean_size": 1.0, "mean_absolute_difference_in_changes_between_members_as_percent_of_their_mean_size": 8.8}, "r²SCAN-D4 against ωB97M-V": {"on_each_member's_sign": {"agree": 3, "disagree": 0}, "on_each_pair's_order": {"agree": 3, "disagree": 0}, "mean_difference": 0.33, "mean_absolute_difference_as_percent_of_the_mean_size": 2.8, "mean_absolute_difference_in_changes_between_members_as_percent_of_their_mean_size": 9.5}, "B2GP-PLYP-D3(BJ) against ωB97M-V": {"on_each_member's_sign": {"agree": 3, "disagree": 0}, "on_each_pair's_order": {"agree": 3, "disagree": 0}, "mean_difference": 0.237, "mean_absolute_difference_as_percent_of_the_mean_size": 2.0, "mean_absolute_difference_in_changes_between_members_as_percent_of_their_mean_size": 10.2}, "CCSD(T) against ωB97M-V": {"on_each_member's_sign": {"agree": 3, "disagree": 0}, "on_each_pair's_order": {"agree": 3, "disagree": 0}, "mean_difference": 0.23, "mean_absolute_difference_as_percent_of_the_mean_size": 2.0, "mean_absolute_difference_in_changes_between_members_as_percent_of_their_mean_size": 10.9}}}, {"quantity": "the threshold at 0 K of dissociative attachment, with the electron on what remains, in eV", "methods_and_checks": ["A threshold is the least energy that an electron has to bring for the parts at rest, with no barrier or resonance calculated, and a negative one means that the step gives out energy. Single points in PySCF, in a triple-zeta basis with diffuse functions (quadruple zeta for CCSD(T)), on ωB97X-D3(BJ) structures, with a shared spin–orbit shift and, unless the value is vertical, zero-point energy. A member may never have been made. Each ion has the lowest form that any start reached. Other isomers weren't searched for, and may lie lower. Thresholds of attachment aren't checked against measurements."], "members": [{"member": "e⁻ + CuCl(C2H4) → CuCl⁻ + C2H4", "ωB97M-V": 0.29, "PBE0-D3(BJ)": 0.31, "r²SCAN-D4": 0.48, "B2GP-PLYP-D3(BJ)": 0.44, "CCSD(T)": 0.47}, {"member": "e⁻ + AgCl(C2H4) → AgCl⁻ + C2H4", "ωB97M-V": -0.36, "PBE0-D3(BJ)": -0.38, "r²SCAN-D4": -0.33, "B2GP-PLYP-D3(BJ)": -0.33, "CCSD(T)": -0.38}, {"member": "e⁻ + AuCl(C2H4) → AuCl⁻ + C2H4", "ωB97M-V": -0.02, "PBE0-D3(BJ)": 0.06, "r²SCAN-D4": 0.07, "B2GP-PLYP-D3(BJ)": 0.06, "CCSD(T)": -0.08}], "agreement": {"margin": 0.05, "all methods": {"on_each_member's_sign": {"agree": 2, "disagree": 1}, "on_each_pair's_order": {"agree": 3, "disagree": 0}}, "PBE0-D3(BJ) against ωB97M-V": {"on_each_member's_sign": {"agree": 2, "disagree": 0, "too_close_to_tell": 1}, "on_each_pair's_order": {"agree": 3, "disagree": 0}, "mean_difference": 0.0267, "mean_absolute_difference_as_percent_of_the_mean_size": 17.9, "mean_absolute_difference_in_changes_between_members_as_percent_of_their_mean_size": 15.4}, "r²SCAN-D4 against ωB97M-V": {"on_each_member's_sign": {"agree": 2, "disagree": 0, "too_close_to_tell": 1}, "on_each_pair's_order": {"agree": 3, "disagree": 0}, "mean_difference": 0.103, "mean_absolute_difference_as_percent_of_the_mean_size": 46.3, "mean_absolute_difference_in_changes_between_members_as_percent_of_their_mean_size": 24.6}, "B2GP-PLYP-D3(BJ) against ωB97M-V": {"on_each_member's_sign": {"agree": 2, "disagree": 0, "too_close_to_tell": 1}, "on_each_pair's_order": {"agree": 3, "disagree": 0}, "mean_difference": 0.0867, "mean_absolute_difference_as_percent_of_the_mean_size": 38.8, "mean_absolute_difference_in_changes_between_members_as_percent_of_their_mean_size": 18.5}, "CCSD(T) against ωB97M-V": {"on_each_member's_sign": {"agree": 2, "disagree": 0, "too_close_to_tell": 1}, "on_each_pair's_order": {"agree": 3, "disagree": 0}, "mean_difference": 0.0333, "mean_absolute_difference_as_percent_of_the_mean_size": 38.8, "mean_absolute_difference_in_changes_between_members_as_percent_of_their_mean_size": 36.9}}}]}